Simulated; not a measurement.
{"series": "dissociative adsorption, as the strain changes (reaction: Si₂H₆(g) → SiH₃* + SiH₃*; crystal: Si₀.₅Ge₀.₅; face: (001)-2×1; cover of the other sites: H; at the two atoms of one dimer (bare Si and bare Si))", "what_changes": "the strain", "about": "These values are gathered from the members' own records, and the series may have further members that aren't given here. A pair of members is compared in the methods that have both. The methods disagree on it if two put it in opposite orders, each by more than any stated margin, and it's otherwise too close to tell if one is within that margin. Signs are counted likewise. A percentage is null where the mean size is within the margin. Agreement between methods doesn't show that they're right.", "quantities": [{"quantity": "the barrier from the lowest earlier minimum on the surface to the saddle, in eV", "methods_and_checks": ["Plane-wave PAW DFT on slabs in the DFT code, with no zero-point terms. A learned potential proposed the structures, r²SCAN+rVV10 converged them, and any other method is a single point on those. This sort of step missed our check against measurements. Against 3 measured activation energies of hydrides' and HCl's sticking on Si(001) and Ge(001), with zero-point terms added and the lowest of our mechanisms for each, r²SCAN+rVV10 was off by 0.33 eV on average (98% of their mean size), and too low in each. On the same structures the error was 0.26 eV (77%) in HSE06-D3(BJ), 0.21 eV (62%) in rev-vdW-DF2, 0.19 eV (57%) in RPBE. An apparent activation energy of sticking is only a rough measure of the saddle's energy from the gas. RPBE has no dispersion term, so can put a state that dispersion binds, as it does a large adsorbed molecule, far too high. The methods' agreement is therefore also counted without it."], "members": [{"member": "that of growth on Si", "note": "Its own record lists a doubt.", "r²SCAN+rVV10": 0.59, "HSE06-D3(BJ)": 0.63, "rev-vdW-DF2": 0.62, "RPBE": 0.65, "ωB97M-V": 0.75}, {"member": "none", "r²SCAN+rVV10": 0.44, "HSE06-D3(BJ)": 0.39, "rev-vdW-DF2": 0.44, "RPBE": 0.52, "ωB97M-V": 0.47}], "agreement": {"margin": 0.03, "all methods but RPBE": {"on_each_member's_sign": {"agree": 2, "disagree": 0}, "on_each_pair's_order": {"agree": 1, "disagree": 0}}, "all methods": {"on_each_member's_sign": {"agree": 2, "disagree": 0}, "on_each_pair's_order": {"agree": 1, "disagree": 0}}, "HSE06-D3(BJ) against r²SCAN+rVV10": {"on_each_member's_sign": {"agree": 2, "disagree": 0}, "on_each_pair's_order": {"agree": 1, "disagree": 0}, "mean_difference": -0.005, "mean_absolute_difference_as_percent_of_the_mean_size": 8.7, "mean_absolute_difference_in_changes_between_members_as_percent_of_their_mean_size": 60.0}, "rev-vdW-DF2 against r²SCAN+rVV10": {"on_each_member's_sign": {"agree": 2, "disagree": 0}, "on_each_pair's_order": {"agree": 1, "disagree": 0}, "mean_difference": 0.015, "mean_absolute_difference_as_percent_of_the_mean_size": 2.9, "mean_absolute_difference_in_changes_between_members_as_percent_of_their_mean_size": 20.0}, "ωB97M-V against r²SCAN+rVV10": {"on_each_member's_sign": {"agree": 2, "disagree": 0}, "on_each_pair's_order": {"agree": 1, "disagree": 0}, "mean_difference": 0.095, "mean_absolute_difference_as_percent_of_the_mean_size": 18.4, "mean_absolute_difference_in_changes_between_members_as_percent_of_their_mean_size": 86.7}, "RPBE against r²SCAN+rVV10": {"on_each_member's_sign": {"agree": 2, "disagree": 0}, "on_each_pair's_order": {"agree": 1, "disagree": 0}, "mean_difference": 0.07, "mean_absolute_difference_as_percent_of_the_mean_size": 13.6, "mean_absolute_difference_in_changes_between_members_as_percent_of_their_mean_size": 13.3}}}, {"quantity": "the largest rise on the whole way from the reactants to the products, any desorption included, in eV", "methods_and_checks": ["Plane-wave PAW DFT on slabs in the DFT code, with no zero-point terms. A learned potential proposed the structures, r²SCAN+rVV10 converged them, and any other method is a single point on those. This sort of step missed our check against measurements. Against 3 measured activation energies of hydrides' and HCl's sticking on Si(001) and Ge(001), with zero-point terms added and the lowest of our mechanisms for each, r²SCAN+rVV10 was off by 0.33 eV on average (98% of their mean size), and too low in each. On the same structures the error was 0.26 eV (77%) in HSE06-D3(BJ), 0.21 eV (62%) in rev-vdW-DF2, 0.19 eV (57%) in RPBE. An apparent activation energy of sticking is only a rough measure of the saddle's energy from the gas. RPBE has no dispersion term, so can put a state that dispersion binds, as it does a large adsorbed molecule, far too high. The methods' agreement is therefore also counted without it."], "members": [{"member": "that of growth on Si", "note": "Its own record lists a doubt.", "r²SCAN+rVV10": 0.59, "HSE06-D3(BJ)": 0.63, "rev-vdW-DF2": 0.62, "RPBE": 0.81, "ωB97M-V": 0.75}, {"member": "none", "r²SCAN+rVV10": 0.44, "HSE06-D3(BJ)": 0.39, "rev-vdW-DF2": 0.44, "RPBE": 0.83, "ωB97M-V": 0.47}], "agreement": {"margin": 0.03, "all methods but RPBE": {"on_each_member's_sign": {"agree": 2, "disagree": 0}, "on_each_pair's_order": {"agree": 1, "disagree": 0}}, "all methods": {"on_each_member's_sign": {"agree": 2, "disagree": 0}, "on_each_pair's_order": {"agree": 0, "disagree": 0, "too_close_to_tell": 1}}, "HSE06-D3(BJ) against r²SCAN+rVV10": {"on_each_member's_sign": {"agree": 2, "disagree": 0}, "on_each_pair's_order": {"agree": 1, "disagree": 0}, "mean_difference": -0.005, "mean_absolute_difference_as_percent_of_the_mean_size": 8.7, "mean_absolute_difference_in_changes_between_members_as_percent_of_their_mean_size": 60.0}, "rev-vdW-DF2 against r²SCAN+rVV10": {"on_each_member's_sign": {"agree": 2, "disagree": 0}, "on_each_pair's_order": {"agree": 1, "disagree": 0}, "mean_difference": 0.015, "mean_absolute_difference_as_percent_of_the_mean_size": 2.9, "mean_absolute_difference_in_changes_between_members_as_percent_of_their_mean_size": 20.0}, "ωB97M-V against r²SCAN+rVV10": {"on_each_member's_sign": {"agree": 2, "disagree": 0}, "on_each_pair's_order": {"agree": 1, "disagree": 0}, "mean_difference": 0.095, "mean_absolute_difference_as_percent_of_the_mean_size": 18.4, "mean_absolute_difference_in_changes_between_members_as_percent_of_their_mean_size": 86.7}, "RPBE against r²SCAN+rVV10": {"on_each_member's_sign": {"agree": 2, "disagree": 0}, "on_each_pair's_order": {"agree": 0, "disagree": 0, "too_close_to_tell": 1}, "mean_difference": 0.305, "mean_absolute_difference_as_percent_of_the_mean_size": 59.2, "mean_absolute_difference_in_changes_between_members_as_percent_of_their_mean_size": 113.3}}}, {"quantity": "the saddle's energy from the gas, in eV", "methods_and_checks": ["Plane-wave PAW DFT on slabs in the DFT code, with no zero-point terms. A learned potential proposed the structures, r²SCAN+rVV10 converged them, and any other method is a single point on those. This sort of step missed our check against measurements. Against 3 measured activation energies of hydrides' and HCl's sticking on Si(001) and Ge(001), with zero-point terms added and the lowest of our mechanisms for each, r²SCAN+rVV10 was off by 0.33 eV on average (98% of their mean size), and too low in each. On the same structures the error was 0.26 eV (77%) in HSE06-D3(BJ), 0.21 eV (62%) in rev-vdW-DF2, 0.19 eV (57%) in RPBE. An apparent activation energy of sticking is only a rough measure of the saddle's energy from the gas. RPBE has no dispersion term, so can put a state that dispersion binds, as it does a large adsorbed molecule, far too high. The methods' agreement is therefore also counted without it."], "members": [{"member": "that of growth on Si", "note": "Its own record lists a doubt.", "r²SCAN+rVV10": 0.14, "HSE06-D3(BJ)": -0.01, "rev-vdW-DF2": 0.22, "RPBE": 0.81, "ωB97M-V": 0.18}, {"member": "none", "r²SCAN+rVV10": 0.0, "HSE06-D3(BJ)": -0.23, "rev-vdW-DF2": 0.01, "RPBE": 0.83, "ωB97M-V": -0.12}], "agreement": {"margin": 0.03, "all methods but RPBE": {"on_each_member's_sign": {"agree": 0, "disagree": 0, "too_close_to_tell": 2}, "on_each_pair's_order": {"agree": 1, "disagree": 0}}, "all methods": {"on_each_member's_sign": {"agree": 0, "disagree": 1, "too_close_to_tell": 1}, "on_each_pair's_order": {"agree": 0, "disagree": 0, "too_close_to_tell": 1}}, "HSE06-D3(BJ) against r²SCAN+rVV10": {"on_each_member's_sign": {"agree": 0, "disagree": 0, "too_close_to_tell": 2}, "on_each_pair's_order": {"agree": 1, "disagree": 0}, "mean_difference": -0.19, "mean_absolute_difference_as_percent_of_the_mean_size": 271.4, "mean_absolute_difference_in_changes_between_members_as_percent_of_their_mean_size": 57.1}, "rev-vdW-DF2 against r²SCAN+rVV10": {"on_each_member's_sign": {"agree": 1, "disagree": 0, "too_close_to_tell": 1}, "on_each_pair's_order": {"agree": 1, "disagree": 0}, "mean_difference": 0.045, "mean_absolute_difference_as_percent_of_the_mean_size": 64.3, "mean_absolute_difference_in_changes_between_members_as_percent_of_their_mean_size": 50.0}, "ωB97M-V against r²SCAN+rVV10": {"on_each_member's_sign": {"agree": 1, "disagree": 0, "too_close_to_tell": 1}, "on_each_pair's_order": {"agree": 1, "disagree": 0}, "mean_difference": -0.04, "mean_absolute_difference_as_percent_of_the_mean_size": 114.3, "mean_absolute_difference_in_changes_between_members_as_percent_of_their_mean_size": 114.3}, "RPBE against r²SCAN+rVV10": {"on_each_member's_sign": {"agree": 1, "disagree": 0, "too_close_to_tell": 1}, "on_each_pair's_order": {"agree": 0, "disagree": 0, "too_close_to_tell": 1}, "mean_difference": 0.75, "mean_absolute_difference_as_percent_of_the_mean_size": 1071.4, "mean_absolute_difference_in_changes_between_members_as_percent_of_their_mean_size": 114.3}}}, {"quantity": "the adsorption energy, in eV", "methods_and_checks": ["Plane-wave PAW DFT on slabs in the DFT code, with no zero-point terms. A learned potential proposed the structures, r²SCAN+rVV10 converged them, and any other method is a single point on those. This sort of step missed our check against measurements. Against 3 measured activation energies of hydrides' and HCl's sticking on Si(001) and Ge(001), with zero-point terms added and the lowest of our mechanisms for each, r²SCAN+rVV10 was off by 0.33 eV on average (98% of their mean size), and too low in each. On the same structures the error was 0.26 eV (77%) in HSE06-D3(BJ), 0.21 eV (62%) in rev-vdW-DF2, 0.19 eV (57%) in RPBE. An apparent activation energy of sticking is only a rough measure of the saddle's energy from the gas. RPBE has no dispersion term, so can put a state that dispersion binds, as it does a large adsorbed molecule, far too high. The methods' agreement is therefore also counted without it."], "members": [{"member": "that of growth on Si", "note": "Its own record lists a doubt.", "r²SCAN+rVV10": -0.45, "HSE06-D3(BJ)": -0.64, "rev-vdW-DF2": -0.4, "RPBE": 0.16, "ωB97M-V": -0.57}, {"member": "none", "r²SCAN+rVV10": -0.43, "HSE06-D3(BJ)": -0.63, "rev-vdW-DF2": -0.44, "RPBE": 0.31, "ωB97M-V": -0.58}], "agreement": {"margin": 0.03, "all methods but RPBE": {"on_each_member's_sign": {"agree": 2, "disagree": 0}, "on_each_pair's_order": {"agree": 0, "disagree": 0, "too_close_to_tell": 1}}, "all methods": {"on_each_member's_sign": {"agree": 0, "disagree": 2}, "on_each_pair's_order": {"agree": 0, "disagree": 1}}, "HSE06-D3(BJ) against r²SCAN+rVV10": {"on_each_member's_sign": {"agree": 2, "disagree": 0}, "on_each_pair's_order": {"agree": 0, "disagree": 0, "too_close_to_tell": 1}, "mean_difference": -0.195, "mean_absolute_difference_as_percent_of_the_mean_size": 44.3, "mean_absolute_difference_in_changes_between_members_as_percent_of_their_mean_size": null}, "rev-vdW-DF2 against r²SCAN+rVV10": {"on_each_member's_sign": {"agree": 2, "disagree": 0}, "on_each_pair's_order": {"agree": 0, "disagree": 0, "too_close_to_tell": 1}, "mean_difference": 0.02, "mean_absolute_difference_as_percent_of_the_mean_size": 6.8, "mean_absolute_difference_in_changes_between_members_as_percent_of_their_mean_size": null}, "ωB97M-V against r²SCAN+rVV10": {"on_each_member's_sign": {"agree": 2, "disagree": 0}, "on_each_pair's_order": {"agree": 0, "disagree": 0, "too_close_to_tell": 1}, "mean_difference": -0.135, "mean_absolute_difference_as_percent_of_the_mean_size": 30.7, "mean_absolute_difference_in_changes_between_members_as_percent_of_their_mean_size": null}, "RPBE against r²SCAN+rVV10": {"on_each_member's_sign": {"agree": 0, "disagree": 2}, "on_each_pair's_order": {"agree": 0, "disagree": 0, "too_close_to_tell": 1}, "mean_difference": 0.675, "mean_absolute_difference_as_percent_of_the_mean_size": 153.4, "mean_absolute_difference_in_changes_between_members_as_percent_of_their_mean_size": null}}}, {"quantity": "the reaction energy, in eV", "methods_and_checks": ["Plane-wave PAW DFT on slabs in the DFT code, with no zero-point terms. A learned potential proposed the structures, r²SCAN+rVV10 converged them, and any other method is a single point on those. This sort of step missed our check against measurements. Against 3 measured activation energies of hydrides' and HCl's sticking on Si(001) and Ge(001), with zero-point terms added and the lowest of our mechanisms for each, r²SCAN+rVV10 was off by 0.33 eV on average (98% of their mean size), and too low in each. On the same structures the error was 0.26 eV (77%) in HSE06-D3(BJ), 0.21 eV (62%) in rev-vdW-DF2, 0.19 eV (57%) in RPBE. An apparent activation energy of sticking is only a rough measure of the saddle's energy from the gas. RPBE has no dispersion term, so can put a state that dispersion binds, as it does a large adsorbed molecule, far too high. The methods' agreement is therefore also counted without it."], "members": [{"member": "that of growth on Si", "note": "Its own record lists a doubt.", "r²SCAN+rVV10": -2.64, "HSE06-D3(BJ)": -2.84, "rev-vdW-DF2": -2.4, "RPBE": -1.79, "ωB97M-V": -2.76}, {"member": "none", "r²SCAN+rVV10": -2.64, "HSE06-D3(BJ)": -2.82, "rev-vdW-DF2": -2.4, "RPBE": -1.83, "ωB97M-V": -2.77}], "agreement": {"margin": 0.03, "all methods but RPBE": {"on_each_member's_sign": {"agree": 2, "disagree": 0}, "on_each_pair's_order": {"agree": 0, "disagree": 0, "too_close_to_tell": 1}}, "all methods": {"on_each_member's_sign": {"agree": 2, "disagree": 0}, "on_each_pair's_order": {"agree": 0, "disagree": 0, "too_close_to_tell": 1}}, "HSE06-D3(BJ) against r²SCAN+rVV10": {"on_each_member's_sign": {"agree": 2, "disagree": 0}, "on_each_pair's_order": {"agree": 0, "disagree": 0, "too_close_to_tell": 1}, "mean_difference": -0.19, "mean_absolute_difference_as_percent_of_the_mean_size": 7.2, "mean_absolute_difference_in_changes_between_members_as_percent_of_their_mean_size": null}, "rev-vdW-DF2 against r²SCAN+rVV10": {"on_each_member's_sign": {"agree": 2, "disagree": 0}, "on_each_pair's_order": {"agree": 0, "disagree": 0, "too_close_to_tell": 1}, "mean_difference": 0.24, "mean_absolute_difference_as_percent_of_the_mean_size": 9.1, "mean_absolute_difference_in_changes_between_members_as_percent_of_their_mean_size": null}, "ωB97M-V against r²SCAN+rVV10": {"on_each_member's_sign": {"agree": 2, "disagree": 0}, "on_each_pair's_order": {"agree": 0, "disagree": 0, "too_close_to_tell": 1}, "mean_difference": -0.125, "mean_absolute_difference_as_percent_of_the_mean_size": 4.7, "mean_absolute_difference_in_changes_between_members_as_percent_of_their_mean_size": null}, "RPBE against r²SCAN+rVV10": {"on_each_member's_sign": {"agree": 2, "disagree": 0}, "on_each_pair's_order": {"agree": 0, "disagree": 0, "too_close_to_tell": 1}, "mean_difference": 0.83, "mean_absolute_difference_as_percent_of_the_mean_size": 31.4, "mean_absolute_difference_in_changes_between_members_as_percent_of_their_mean_size": null}}}]}